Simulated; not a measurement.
{"material": "amorphous Ge₃₁Te₃₇Se₃₂", "nominal_atomic_percent": {"Ge": 31.0, "Se": 32.0, "Te": 37.0}, "how_its_cells_were_made": "A learned potential (a NEP) cooled 6 melts of about 100 atoms (starting temperature 1200 K) at 0.7 K/ps, under 0.3 GPa, and another, PET-MAD, annealed them. VASP, in r²SCAN+rVV10 without spin, then relaxed each glass's atoms and volume at 0 K. The melts were cooled under a load, which was chosen to bring six trial glasses near their measured densities. So fast a quench leaves more disorder than a real glass has, and the composition may really crystallise or unmix.", "cell": "Number 3 of 6. One cell's values scatter about the glass's.", "atoms_in_the_cell": {"Ge": 31, "Se": 32, "Te": 37}, "structure": {"method": "A learned potential's quench, last relaxed in r²SCAN+rVV10 by our DFT code.", "cubic_cell_side_angstrom": 14.663, "positions_angstrom": {"Ge": [[6.91, 14.12, 6.16], [8.46, 10.04, 7.72], [0.9, 3.02, 10.44], [3.37, 8.79, 4.42], [13.75, 9.11, 10.19], [0.07, 7.43, 13.22], [6.35, 8.98, 14.22], [8.46, 2.15, 1.67], [11.36, 3.98, 2.87], [5.1, 2.82, 0.9], [1.73, 11.95, 2.67], [5.13, 5.96, 6.48], [11.18, 7.19, 3.85], [10.34, 10.16, 11.31], [14.06, 0.25, 2.2], [9.92, 12.14, 12.92], [7.54, 7.34, 9.11], [11.57, 1.19, 14.26], [8.15, 5.85, 3.4], [11.61, 3.13, 10.47], [1.52, 11.79, 9.18], [10.99, 7.15, 0.44], [12.97, 6.79, 7.2], [6.36, 2.81, 4.7], [1.37, 5.81, 5.56], [8.72, 13.65, 8.67], [2.25, 14.45, 11.67], [13.4, 4.16, 7.13], [13.56, 4.42, 13.31], [13.12, 1.04, 7.85], [0.04, 13.68, 5.65]], "Se": [[12.24, 0.91, 10.02], [5.96, 7.75, 1.62], [5.2, 1.15, 5.97], [12.44, 6.68, 13.0], [13.51, 2.11, 0.74], [13.09, 13.4, 7.49], [3.29, 4.51, 6.18], [10.04, 0.43, 1.23], [9.08, 0.27, 6.68], [5.03, 3.92, 3.05], [5.52, 7.74, 4.94], [8.47, 1.95, 4.05], [0.64, 1.51, 12.21], [7.01, 4.51, 6.26], [14.48, 10.35, 8.3], [0.71, 12.68, 11.21], [5.26, 6.62, 8.76], [7.24, 9.6, 9.8], [12.63, 6.12, 2.22], [8.93, 7.69, 7.23], [12.77, 10.4, 11.88], [1.0, 8.01, 11.11], [13.67, 4.52, 10.63], [6.53, 12.85, 8.15], [11.88, 2.34, 6.34], [9.26, 8.02, 2.75], [0.74, 6.94, 7.53], [1.11, 5.42, 13.9], [14.42, 4.22, 4.9], [10.27, 5.23, 4.86], [12.12, 7.64, 9.33], [6.65, 1.08, 0.59]], "Te": [[2.76, 1.86, 0.41], [10.53, 3.19, 12.86], [12.11, 9.6, 0.79], [1.54, 7.23, 3.44], [10.42, 11.6, 8.83], [5.71, 4.71, 13.84], [12.18, 8.86, 5.51], [12.09, 11.63, 3.73], [4.55, 11.34, 11.83], [0.28, 11.05, 4.75], [6.67, 11.46, 0.41], [3.78, 10.5, 9.31], [3.58, 10.19, 2.13], [6.78, 12.41, 4.2], [1.37, 1.13, 3.8], [9.22, 4.57, 1.06], [3.04, 4.49, 10.34], [8.47, 8.11, 13.05], [8.68, 5.84, 10.95], [4.01, 0.4, 9.86], [3.54, 14.11, 13.96], [2.21, 13.56, 7.36], [12.14, 13.65, 13.02], [9.84, 4.1, 8.87], [0.18, 9.23, 0.43], [12.25, 14.37, 4.09], [4.05, 6.36, 0.65], [2.96, 10.77, 6.08], [0.82, 2.24, 7.92], [8.64, 0.61, 10.66], [9.39, 11.38, 0.73], [4.72, 2.6, 11.41], [7.66, 13.39, 12.37], [3.28, 13.83, 3.5], [8.92, 11.13, 5.23], [0.0, 12.75, 0.85], [4.05, 8.84, 13.0]]}}, "density": {"method": "The volume that VASP's r²SCAN+rVV10 gave after the learned potential's quench.", "known_error": "It was about 4% under the measured density in 32 chalcogenide glasses and films.", "g_per_cm3": 5.0}, "thermal_conductivity": {"method": "Calculated by the harmonic theory of Allen and Feldman, in r²SCAN+rVV10 without spin, by our plane-wave PAW DFT code. That relaxed the cell's atoms again at its volume, to 0.003 eV/Å, and found its force constants by perturbation theory, at 300 eV and Γ. They were interpolated to 4×4×4 wavevectors. The long-ranged forces of the Born charges are left out in this cell, where the filled and empty levels at that k-point, which may be a defect's, lie within 0.5 eV, and the levels there are smeared by 0.05 eV. A mode's diffusivity sums its couplings to the others by the heat flux, and we gave that sum's delta function a Gaussian's standard deviation of 0.33 meV, which is four spacings of the lower half of the modes. The modes have Bose–Einstein statistics, and the structure is frozen at every temperature. Anharmonicity, the long free paths of sound waves, any electrons' heat and a film's interfaces are left out.", "known_error": "It usually reads low, and it failed its check on changes. For about 35 chalcogenide glasses and films at room temperature, it gave a median of about 0.75 of the measured value, and 0.6 to 1.15 for eight in ten. Most bulk selenides read about 0.7, as did Ge₂Sb₂Te₅, the best-measured film, while one laboratory's films and two Te-rich glasses mostly read high. It followed the changes among bulk Ge–Ga–Se glasses, but among like tellurides it did worse than assuming none. Other temperatures are unchecked, and many such glasses soften or crystallise below 600 K.", "at_300_k_w_per_m_k": 0.141, "along_x_y_and_z_at_300_k_w_per_m_k": [0.116, 0.158, 0.151], "by_temperature_w_per_m_k": {"100 K": 0.132, "150 K": 0.137, "200 K": 0.14, "250 K": 0.141, "300 K": 0.141, "400 K": 0.142, "500 K": 0.142, "600 K": 0.142}}, "run_times": ["r²SCAN+rVV10 relaxation, perturbation theory and Allen–Feldman sums in our DFT code (100 atoms): 1,021 s on 16 vCPUs (AMD EPYC)."]}